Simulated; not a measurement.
{"formula": "Tl2In2CrCl6", "space_group": "C2/m", "property": "relaxed structure and formation energy", "method": {"name": "r²SCAN+U+rVV10 (U = 1 eV on Cr)", "program": "our DFT code", "known_error": "On oxides and halides with a U in our tests, it missed measured formation enthalpies by 0.03 eV per atom and volumes by 2% on average. Its competing phases and elements may have used any of our builds. Put on one zero, their energies agreed within 0.13 meV per atom in nine of ten, but about one magnetic run in fifty ended in another state."}, "notes": ["A learned potential took the relaxation's first steps, and DFT finished it. No distortion of lower symmetry was looked for, except any that an order of spins or orbitals brings, so the crystal may be unstable against one.", "The values with spin–orbit coupling rest on a further run, with no atom moved and the spins started along c. All the others leave it out. In our tests on six compounds, our DFT code and VASP differed by 0.01 eV per atom on average in the coupling's effect on the formation energy.", "The hull is built from a list of measured and predicted phases of these elements, in the same method. Most of those were relaxed by a learned potential and then loosely by DFT, which in a few left the potential's cell as it was.", "The energies of the metals with a U, and of O₂, F₂ and Cl₂, each have a shift that is fitted to measured formation enthalpies.", "A label such as Cl1 counts that element's sites, in the structure's order.", "The formation energy is relative to hcp Tl, fcc In, Cr's fitted energy and Cl₂'s fitted energy.", "Our list of phases has no other structure of this formula, so none was compared.", "Its gap is called direct or indirect in the zone of the magnetic cell, which is twice as large as the crystal's primitive cell and folds its bands.", "In our tests on five chlorides and bromides, the gap in r²SCAN with a U was up to 1.5 eV too narrow.", "r²SCAN+U+rVV10 can choose the wrong magnetic order, or give one to a crystal that really has none."], "caution": "Some of these results are doubtful; see the notes after them.", "values": {"formation_energy_eV_per_atom": -1.078, "energy_above_hull_meV_per_atom": 73, "band_gap_eV": 1.27, "gap_is_direct": false, "least_direct_gap_eV": 1.3, "density_g_per_cm3": 4.51, "volume_Å3_per_atom": 30.23, "magnetic_order": "antiferromagnetic", "kind_of_order_is_decided_in_this_method": true, "net_moment_μB_per_formula_unit": 0.0, "formation_energy_with_spin_orbit_eV_per_atom": -1.044, "band_gap_with_spin_orbit_eV": 1.24, "dimensions_of_bonding": 3, "is_polar": false, "nearest_neighbours_Å": {"Cr–Cl": 2.41, "In–Cl": 2.94, "Tl–Cl": 3.08}, "neighbours": {"Tl": "6 Cl (2 at 3.08, 2 at 3.12 and 2 at 3.28 Å)", "In": "6 Cl (2 at 2.94, 2 at 3.15 and 2 at 3.39 Å) and 1 In at 3.39 Å", "Cr": "6 Cl (2 at 2.41 and 4 at 2.60 Å) [CrCl₆ octahedron]", "Cl1": "1 Cr at 2.41 Å, 2 Tl at 3.08 Å and 2 In at 3.39 Å", "Cl2": "1 Cr at 2.60 Å, 2 In at 2.94 and 3.15 Å and 2 Tl at 3.12 and 3.28 Å"}, "shortest_distances_of_other_pairs_Å": {"Tl–In": 3.99}, "lowest_mixture_of_other_formulas": [{"formula": "TlCrCl3", "space_group": "Pnma", "share_of_atoms": 0.455, "formation_energy_eV_per_atom": -1.292, "structure_is_by_analogy": true}, {"formula": "Tl3InCl6", "space_group": "P4_2/m", "share_of_atoms": 0.303, "formation_energy_eV_per_atom": -1.291, "structure_is_by_analogy": true}, {"formula": "In7Cl9", "space_group": "Pa-3", "share_of_atoms": 0.162, "formation_energy_eV_per_atom": -1.074, "structure_is_from": "the Materials Project"}, {"formula": "In", "share_of_atoms": 0.081}], "energy_above_that_mixture_meV_per_atom": 73}, "structure": {"cell": {"a": 8.231, "b": 11.634, "c": 7.193, "beta": 105.12}, "sites": [["Tl", "4g", 0, 0.2057, 0], ["In", "4h", 0, 0.3544, 0.5], ["Cr", "2c", 0, 0, 0.5], ["Cl", "4i", 0.1524, 0, 0.2563], ["Cl", "8j", 0.1979, 0.1574, 0.6923]], "relaxed_in": "r²SCAN+U+rVV10 (U = 1 eV on Cr)", "before_relaxation": {"source": "a calculated one from the Alexandria database", "space_group": "C2/m", "cell": {"a": 8.289, "b": 11.996, "c": 7.458, "beta": 106.85}, "sites": [["Tl", "4g", 0, 0.1957, 0], ["In", "4h", 0, 0.3505, 0.5], ["Cr", "2c", 0, 0, 0.5], ["Cl", "4i", 0.1545, 0, 0.2696], ["Cl", "8j", 0.1957, 0.1532, 0.6929]]}}, "notes_on_the_results": {"notes": ["Through its 6 Cl, Tl shares edges with 3 Tl, 4 In and 2 Cr, and corners with 4 In and 2 Cr. Through its 6 Cl, In shares edges with 4 Tl, 3 In and 3 Cr, and corners with 4 Tl. Through its 6 Cl, Cr shares edges with 4 Tl and 6 In, and corners with 4 Tl.", "The spins lie 7.1 Å or more apart and hardly couple, so they would be paramagnetic at all but the lowest temperatures.", "Occupations of the d shells' natural orbitals, out of 1 for each spin, with U = 1 eV on Cr: Cr, majority 0.99 × 3, 0.98, 0.25 and minority 0.15, 0.10, 0.04 × 2, 0.03.", "The electrons with a U may settle in several states, and this is the lowest that a search found in this cell."]}, "run_times": {"relaxation_and_ground_state": ["The learned potential PET-OMat, first guess at the structure, which DFT may not use (11 atoms): 13 s on 4 vCPUs (AMD EPYC).", "Our DFT code, r²SCAN+U+rVV10 single point, 7 runs (11 atoms, spin-polarised): from 23 s (30 k-points, light settings) to 27 s (48 k-points, light settings) on 4 vCPUs (Intel Xeon), summing to 2.9 min.", "Our DFT code, r²SCAN+U+rVV10 single point, 7 runs (22 atoms, spin-polarised, light settings): from 9 s (15 k-points) to 20 s (21 k-points) on 16 vCPUs (Intel Xeon), summing to 92 s.", "Our DFT code, r²SCAN+U+rVV10 search for the lowest filling of the orbitals, 2 runs (spin-polarised, light settings): 38 s (11 atoms, 8 k-points) and 58 s (22 atoms, 4 k-points) on 4 vCPUs (Intel Xeon).", "Our DFT code, r²SCAN+U+rVV10 relaxation, 4 runs (spin-polarised): from 17 s (11 atoms, 24 k-points, 8 steps) to 67 s (22 atoms, 72 k-points, 2 steps) on 16 vCPUs (Intel Xeon), summing to 2.2 min.", "Our DFT code, r²SCAN+U+rVV10 single point with band energies, 4 runs (22 atoms, spin-polarised): from 32 s (12 k-points, bands at 13 k-points) to 2.5 min (72 k-points, bands at 73 k-points) on 16 vCPUs (Intel Xeon), summing to 6.3 min.", "Our DFT code, r²SCAN+U+rVV10+SOC single point with band energies (22 atoms, 12 k-points, bands at 13 k-points): 40 s on 16 vCPUs (Intel Xeon).", "Together these used 3.2 vCPU-hours."]}}